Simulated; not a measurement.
{"formula": "Cs4Sn2Te7", "space_group": "C2/c", "property": "effective masses", "method": {"name": "r²SCAN+rVV10 without spin–orbit coupling or phonons, as the bare bands' conductivity masses, averaged over each edge's carriers at 300 K", "program": "The DFT code and BoltzTraP2 26.3.1", "known_error": "We have no test on bands as narrow as its holes', whose masses depend strongly on the functional, and whose real carriers often hop as small polarons, while in our tests the electrons' masses of 12 semiconductors were 8% off HSE06's."}, "notes": ["A carrier's mass is the harmonic mean over directions.", "The distance to the next band is the least at one k-point, among the states within 0.1 eV of the edge.", "Spin–orbit coupling on its heavy atoms can change the masses markedly.", "Coordinates of k are in the reciprocal axes of the conventional cell.", "The remaining notes are on the crystal's structure and ground state.", "The gap in r²SCAN+rVV10 is typically 20 to 30% too narrow, by our tests.", "With spin–orbit coupling a gap in r²SCAN+rVV10 is usually too narrow, so it needn't be nearer the real one than the gap without."], "caution": "Some of these results are doubtful; see the notes after them.", "values": {"electron_mass_mₑ": 1.0, "electron_masses_by_direction_mₑ": {"along b": 0.47, "along a": 1.6, "normal to the ab plane": 4.3}, "electron_density_of_states_mass_mₑ": 1.7, "effective_density_of_conduction_states_at_300_K_per_cm3": 5.4e+19, "conduction_bottom_at": "Γ", "distance_to_the_next_conduction_band_eV": 0.0, "hole_mass_mₑ": 3.8, "hole_masses_by_direction_mₑ": {"along b": 1.7, "at 8° from [101]": 9.9, "at 16° from [10−1]": 13}, "hole_density_of_states_mass_mₑ": 6.6, "effective_density_of_valence_states_at_300_K_per_cm3": 4.2e+20, "valence_top_at": "Γ", "distance_to_the_next_valence_band_eV": 0.0}, "structure": {"cell": {"a": 16.515, "b": 7.838, "c": 19.025, "beta": 105.84}, "sites": [["Cs", "8f", 0.0915, 0.2261, 0.4366], ["Cs", "8f", 0.2429, 0.2116, 0.8532], ["Sn", "8f", 0.0471, 0.2691, 0.6526], ["Te", "4e", 0, 0.9594, 0.25], ["Te", "8f", 0.0776, 0.429, 0.2371], ["Te", "8f", 0.0853, 0.2797, 0.9674], ["Te", "8f", 0.2047, 0.2019, 0.6431]], "relaxed_in": "r²SCAN+rVV10", "starting_structure": "a calculated one from the Materials Project"}, "ground_state": {"method": "r²SCAN+rVV10", "program": "dft", "energy_above_hull_meV_per_atom": 6, "magnetic_order": "none"}, "notes_on_the_results": {"notes": ["Two bands meet at the valence top, to within 5 meV.", "With spin–orbit coupling the valence top is at the zone-boundary point k = (1, 0, 0), so the holes' masses may differ from these.", "The remaining notes are on the crystal's structure and ground state.", "The ground state's band edges weren't searched for again with spin–orbit coupling, so its gap with that may be too wide."]}, "run_times": {"this_property": ["r²SCAN+rVV10 single point with band energies, 6 runs (26 atoms, 15 k-points): from 21 s (bands at 18 k-points) to 4.6 min (bands at 320 k-points) on 16 vCPUs (AMD EPYC), summing to 11 min.", "BoltzTraP2, band interpolation and Boltzmann transport (26 atoms, 17 bands, 395 irreducible k-points): 12 s on 4 vCPUs (AMD EPYC).", "Together these used 2.9 vCPU-hours."]}}